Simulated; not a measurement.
{"film": "amorphous In–Zn oxide (In:Zn = 1:5)", "defect": "one added H", "method": "Plane-wave PAW DFT in VASP 6.6.1, with the potentials In_d, Ga_d_GW, Zn, O and H, at 450 eV, in a periodic amorphous cell of about 72 metal atoms, made self-consistent at the one k-point (¼, ¼, ¼). Each run begins with a rough one in PBEsol, which in a charged cell gives a BRMIX warning, as it starts from neutral atoms. Every run is a single point at a structure that r²SCAN relaxed in our DFT code, in a cell that a learned potential had quenched. A defect's structure is a minimum from a search about one site. It needn't be the lowest there, nor its charge the stable one. The cell has one defect for about 100 O, and a uniform background cancels any charge. Its O are matched to the perfect film's by the least movement, which also names any vacant site, and a distance from the defect is from the nearest of that site and its H. r²SCAN and LAK are meta-GGAs, and HSE06 is a screened hybrid. A quadrupole coupling, as NMR sees it, is C_Q = eQV_zz/h, where V_zz is the largest principal value in size of the electric field gradient at the nucleus, with the atoms at rest and no spin. η is that tensor's asymmetry, from 0 to 1, and near 1 the sign of C_Q means little. Q is 2.85783 for ²H, −25.58 for ¹⁷O, 772 for ¹¹⁵In, 107 for ⁷¹Ga and 122 for ⁶⁷Zn, in mb (Pyykkö, Mol. Phys. 116, 1328, 2018), the last good to 8%. The cores are frozen, so their polarisation is left out. The atoms described are any H, any hydroxyl's O, the nearest metal to any H on metal and, where electrons are trapped, the nearby metal or pair of metals whose spheres gain most s electrons in r²SCAN. Beside an H, those must also match the metals that hold the electrons in our DFT code. If that leaves no O or no metal, the most changed one is added, which is that within 4 Å whose 1s level the defect moves most, up or down. In, Ga and Zn count as bonded to O within 2.65, 2.35 and 2.5 Å, and to H within 2.45, 2.2 and 2.25, and H to O within 1.3.", "film's_making": "The film is modelled by 6 cubic, periodic and stoichiometric cells of 150 atoms, with no surface and no hydrogen of their own. A learned potential cooled each from a melt, at 30 K/ps from 1,900 to 700 K, at no pressure. Most compositions were cooled more slowly, but those like this one then tend to crystallise. 2 more of this film's cells were dropped for beginning to crystallise. r²SCAN relaxed the cells to zero pressure, though a cube keeps a shear stress of about 1 GPa, and aged them: it put a vacancy (neutral, and +2) or a proton at each O, or a hydride beside each metal atom, relaxed, undid that and relaxed again, and kept any form that was over 0.04 eV lower with no O–O or metal–metal bond. A wider search can still find lower ones. A sputtered or ALD film isn't made so, and its structure may differ.", "known_errors": "Against PySCF's r²SCAN with all electrons in 11 small molecules, the gradients at In, Ga and Zn were on average 10 to 12% too small with the usual potentials, and 2 to 4% with semicore ones, which free the next s and p shells. With either they were about 4% too small at O, and 3% too large at H. In four cells of amorphous InGaZnO₄, semicore potentials raised In's by 10%, Ga's by 9% and Zn's by 4%. No value here is corrected for that. In five defects' cells with the usual potentials, a cutoff of 600 eV or four k-points moved an element's in r²SCAN by under 1% on average. No larger cell was tried, and no second code has repeated a film.", "lab_check": "Against seven measured couplings of Zn, Ga and O in crystalline oxides and hydroxides, r²SCAN's median miss was 20%, which misses our bar of 15%, LAK's 20% and HSE06's 18%. r²SCAN's were 20 to 26% too small at three Ga, 43% at the one Zn, and up to 17% too large at three O. With semicore potentials, which we tried afterwards, its median miss was 18%. We found none at In or H, or in a film.", "series": "Quadrupole couplings: added H atoms in amorphous In–Zn oxide (In:Zn = 1:5)", "cell": {"name": "cell 6, site 72", "atoms_with_no_defect": "In12 Zn60 O78", "side_Å": 12.22, "film's_density_g/cm³": 5.92}, "charge": "−1", "hydrogen_is": "H on metal", "atoms_within_4_Å_of_the_defect_or_described_below,_by_their_numbers_in_this_cell,_xyz_in_Å": "H 150: 0.00 0.00 0.00; Zn 30: 0.37 0.95 1.37; In 5: 0.55 0.16 -1.81; O 72: -1.06 -1.99 0.81; O 110: -0.74 1.78 -1.65; O 138: 1.75 -0.37 1.88; O 141: 2.51 0.34 -1.06; O 92: -2.11 1.18 1.36; In 2: 0.91 -2.30 1.34; Zn 21: -2.36 -0.72 1.41; O 91: 1.23 2.58 0.54; Zn 31: -2.38 1.65 -0.53; O 86: 0.31 -1.84 -2.37; O 145: -2.66 -0.75 -1.53; In 8: -1.53 -2.51 -1.36; Zn 70: 3.33 -0.65 0.46; Zn 12: -0.04 3.40 -0.67; O 79: 2.59 -2.43 0.06; Zn 13: 2.61 2.27 -0.91; O 94: 0.04 1.61 3.25; Zn 28: 1.89 -2.89 -1.73; O 140: 0.01 -3.89 -0.63", "about_this_form": ["This form came from a search for H on metal, which usually isn't the lowest at this charge: in r²SCAN a hydroxyl beside a metal–metal bond is often lower."], "nuclei": [{"nucleus": "²H of atom 150", "is": "an H on metal", "neighbours_(and_how_many_O_each_metal_has)": "Zn at 1.71 Å (4 O), In at 1.90 Å (4 O); nearest O at 2.39 and 2.54 Å", "C_Q_MHz": {"r²SCAN": 0.057, "LAK": 0.058, "HSE06": 0.059}, "η": {"r²SCAN": 0.23, "LAK": 0.23, "HSE06": 0.22}}, {"nucleus": "¹⁷O of atom 110", "is": "the most changed O within 4 Å", "neighbours_(and_how_many_O_each_metal_has)": "Zn at 1.95 Å (5 O), Zn at 1.99 Å (4 O), Zn at 2.02 Å (4 O), In at 2.08 Å (4 O)", "from_the_defect_Å": 2.54, "in_the_perfect_film": "Zn at 2.00 Å (5 O), Zn at 2.01 Å (4 O), In at 2.03 Å (4 O), Zn at 2.08 Å (4 O)", "moved_from_there_Å": 0.29, "in_the_perfect_film_in_r²SCAN": {"C_Q_MHz": -2.44, "η": 0.1}, "C_Q_MHz": {"r²SCAN": 1.46, "LAK": 1.43, "HSE06": 1.47}, "η": {"r²SCAN": 0.52, "LAK": 0.39, "HSE06": 0.63}}, {"nucleus": "⁶⁷Zn of atom 30", "is": "the nearest metal to an H on metal", "neighbours": "O at 1.98, 2.02, 2.02 and 2.49 Å; H at 1.71 Å; nearest metal Zn at 3.12 Å", "from_the_defect_Å": 1.71, "in_the_perfect_film": "O at 1.96, 2.01, 2.05 and 2.19 Å; nearest metal Zn at 3.07 Å", "moved_from_there_Å": 0.2, "in_the_perfect_film_in_r²SCAN": {"C_Q_MHz": -14.6, "η": 0.75}, "C_Q_MHz": {"r²SCAN": 16.1, "LAK": 16.7, "HSE06": 16.6}, "η": {"r²SCAN": 0.4, "LAK": 0.45, "HSE06": 0.43}}], "other_atoms_within_4_Å": {"columns": "the atom (and its neighbours), its distance from the defect in Å, C_Q in MHz in the perfect film in r²SCAN, the same here in r²SCAN, LAK and HSE06, and η here in r²SCAN", "rows": ["In 5 (4 O and 1 H, was 4 O) 1.90 251 173 172 182 0.31", "O 72 (In2Zn2, was In2Zn) 2.39 -2.56 -4.60 -4.42 -4.81 0.82", "O 138 (InZn3) 2.59 3.53 3.06 -2.92 -3.24 1.00", "O 141 (InZn3) 2.75 -3.51 -3.02 -2.89 -3.18 0.55", "O 92 (Zn4) 2.77 -2.09 1.97 1.88 2.12 0.53", "In 2 (5 O, was 6 O) 2.82 156 -197 -196 -208 0.35", "Zn 21 (4 O) 2.85 12.4 -19.8 -20.2 -20.6 0.85", "O 91 (Zn4) 2.91 2.48 2.44 2.33 2.48 0.44", "Zn 31 (4 O, was 5 O) 2.95 16.5 18.4 19.0 19.0 0.44", "O 86 (In2Zn2) 3.02 -2.22 2.13 2.04 2.18 0.78", "O 145 (In2Zn, was In2Zn2) 3.16 1.90 2.27 2.15 2.38 0.81", "In 8 (6 O) 3.24 177 211 210 222 0.48", "Zn 70 (4 O) 3.42 -25.0 -25.3 -25.6 -26.4 0.68", "Zn 12 (4 O) 3.47 30.8 26.5 27.0 26.9 0.63", "O 79 (InZn3) 3.55 1.02 1.03 1.04 1.07 0.27", "Zn 13 (4 O) 3.58 12.4 12.6 12.9 12.9 0.68", "O 94 (Zn4) 3.62 0.96 0.63 -0.63 0.65 0.99", "Zn 28 (5 O, was 4 O) 3.86 -12.5 -10.9 -11.2 -11.3 0.80", "O 140 (InZn3, was In2Zn2) 3.94 -2.14 -1.24 -1.18 -1.26 0.71"]}, "run_times": ["r²SCAN ground state, with core levels and field gradients, in VASP, 2 runs (150 to 151 atoms): 455 to 516 s each on 16 vCPUs (AMD EPYC).", "LAK ground state, with core levels and field gradients, in VASP (151 atoms): 610 s on 16 vCPUs (Intel Xeon).", "HSE06 ground state, with core levels and field gradients, in VASP (151 atoms): 2,393 s on 16 vCPUs (AMD EPYC)."]}